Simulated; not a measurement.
{"formula": "Hf5Ir3", "space_group": "P6_3/mcm", "property": "electric field gradients and quadrupole couplings", "method": {"name": "r²SCAN", "program": "dft", "known_error": "These runs use's own PAW data, which differ from the ground state's."}, "notes": ["The gradients are for atoms at rest. Vzz is the tensor's principal value of largest size. A coupling is the size of eQVzz/h, for the isotope's tabulated quadrupole moment Q (Stone, IAEA, INDC(NDS)-0833, 2021). A site's number counts its element's sites in the structure's order.", "Spin–orbit coupling is left out, which can move the gradients at and beside Hf and Ir. In our tests it moved some heavy elements' by next to nothing, and Bi's in Bi₂Se₃ by over half.", "The remaining notes are on the crystal's structure and ground state.", "A real form can lie above another if it is made at high pressure or temperature. DFT can also misrank two forms, as r²SCAN puts rutile above anatase, and hcp Co above bcc."], "caution": "Some of these results are doubtful; see the notes after them.", "values": {"sites": {"Hf1": {"Vzz_1e21_V_per_m2": 21.6, "asymmetry": 0.0, "isotope": "177Hf", "quadrupole_coupling_size_MHz": 1764, "highest_NQR_line_MHz": 378}, "Hf2": {"Vzz_1e21_V_per_m2": -10.7, "asymmetry": 0.23, "isotope": "177Hf", "quadrupole_coupling_size_MHz": 869, "highest_NQR_line_MHz": 185}, "Ir": {"Vzz_1e21_V_per_m2": -4.76, "asymmetry": 0.68, "Vzz_axis": "at right angles to c (towards a neighbouring Hf)", "isotope": "191Ir", "quadrupole_coupling_size_MHz": 93.9, "highest_NQR_line_MHz": 50.4}}}, "structure": {"cell": {"a": 7.943, "c": 5.5}, "sites": [["Hf", "4d", "1/3", "2/3", 0], ["Hf", "6g", 0.241, 0, 0.25], ["Ir", "6g", 0.5999, 0, 0.25]], "relaxed_in": "r²SCAN", "starting_structure": "a calculated one from the Materials Project"}, "ground_state": {"method": "r²SCAN", "program": "dft", "energy_above_hull_meV_per_atom": 18, "magnetic_order": "none"}, "notes_on_the_results": {"notes": ["By Löwdin's projections in the DFT code, Ir's d orbitals hold 7.96 electrons, and dxy + dx²−y² − (dxz + dyz)/2 − dz² is +0.01, with z along the axis of Vzz. These counts move charge from anions to cations, so they compare only between sites with like neighbours, and to about 0.03 electron. A positive imbalance makes Vzz more positive, but uneven p orbitals, which aren't counted, often outweigh it.", "The gradient at Ir is less sure than the known error says.", "At Hf1 and Hf2, a coarser mesh of k-points may change the gradient by up to a quarter, or by 0.04 × 10²¹ V/m² where it is small.", "The remaining notes are on the crystal's structure and ground state.", "Another structure of this formula, one from the Materials Project in space group P6_122, lies 15 meV per atom below the crystal."]}, "run_times": {"this_property": ["r²SCAN single point with electric field gradients (16 atoms, 768 k-points): 2.6 min on 4 vCPUs (Intel Xeon).", "r²SCAN single point with electric field gradients on a coarser k-mesh as a check (16 atoms, 441 k-points): 2.6 min on 4 vCPUs (Intel Xeon).", "r²SCAN single point (16 atoms, 441 k-points): 76 s on 4 vCPUs (AMD EPYC).", "Together these used 26 vCPU-minutes."]}}